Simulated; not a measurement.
{"material": "amorphous Ta₆₅Zr₂₇Si₈ oxide", "nominal_atomic_percent": {"O": 69.92, "Si": 2.41, "Ta": 19.55, "Zr": 8.12}, "how_its_cells_were_made": "The learned potential PET-MAD-S 1.6 cooled 6 melts of about 102 atoms (starting temperature 4100 to 4500 K) at 91 to 99 K/ps, with its pressure corrected to DFT's, to 45% of their starting temperature, and then to 300 K in a few ps. VASP, in r²SCAN+rVV10 without spin, then relaxed each glass's atoms and volume at 0 K. Springs kept the hot anions from pairing. So fast a quench leaves more disorder than a real glass has, and the composition may really crystallise or unmix.", "cell": "Number 6 of 6. One cell's values scatter about the glass's.", "atoms_in_the_cell": {"O": 72, "Si": 3, "Ta": 20, "Zr": 8}, "structure": {"method": "A learned potential's quench, last relaxed in r²SCAN+rVV10 by our DFT code.", "cubic_cell_side_angstrom": 11.178, "positions_angstrom": {"O": [[6.27, 6.66, 4.31], [2.47, 5.29, 1.34], [4.03, 4.65, 5.28], [1.79, 9.77, 8.22], [10.42, 9.33, 6.32], [3.83, 9.99, 10.01], [1.12, 2.46, 6.17], [6.58, 5.21, 10.32], [7.89, 4.03, 1.48], [1.47, 8.8, 5.14], [1.03, 9.68, 2.95], [3.02, 6.06, 10.26], [10.39, 3.17, 2.14], [2.89, 1.67, 7.7], [3.63, 6.47, 3.32], [5.4, 0.72, 8.03], [4.78, 1.06, 2.25], [9.2, 6.24, 8.92], [9.46, 0.07, 5.14], [9.93, 1.21, 0.53], [8.9, 9.61, 0.62], [7.02, 9.2, 3.78], [6.04, 0.31, 4.93], [0.13, 2.84, 10.15], [1.08, 0.21, 4.9], [6.55, 9.99, 10.13], [8.51, 3.24, 4.24], [2.46, 0.47, 0.32], [10.78, 5.35, 3.19], [1.61, 2.56, 1.38], [3.57, 10.85, 6.12], [5.19, 7.49, 10.43], [5.24, 5.95, 1.31], [1.03, 0.7, 9.5], [5.78, 6.45, 6.91], [6.07, 9.95, 1.42], [8.39, 6.2, 3.06], [1.21, 7.5, 1.84], [10.01, 10.81, 2.65], [3.51, 2.17, 4.54], [0.17, 5.08, 0.38], [2.82, 6.83, 7.28], [7.55, 4.59, 7.51], [7.57, 2.05, 6.52], [7.35, 1.37, 0.18], [4.79, 1.18, 10.39], [10.5, 0.75, 7.52], [7.29, 7.84, 8.79], [3.7, 8.61, 1.36], [6.35, 2.75, 9.18], [4.03, 9.98, 3.51], [8.67, 3.6, 9.97], [1.83, 4.03, 3.75], [9.5, 9.53, 8.96], [7.47, 7.29, 0.43], [10.0, 3.38, 7.86], [7.45, 10.27, 6.89], [4.84, 9.07, 7.33], [2.94, 2.84, 10.17], [4.02, 4.26, 8.25], [1.16, 4.23, 8.23], [5.26, 3.31, 0.47], [8.18, 0.92, 8.76], [8.32, 7.3, 5.99], [0.39, 10.43, 0.24], [7.5, 0.71, 2.82], [1.74, 8.41, 10.57], [10.52, 7.57, 0.07], [0.75, 6.3, 9.36], [9.82, 8.5, 3.69], [3.88, 8.06, 5.12], [4.17, 3.95, 2.71]], "Si": [[6.15, 6.46, 0.06], [3.93, 5.48, 2.08], [3.36, 3.74, 4.13]], "Ta": [[1.94, 10.18, 10.07], [7.02, 3.5, 11.08], [2.41, 1.21, 5.72], [1.38, 6.66, 0.06], [8.7, 0.13, 1.4], [6.59, 0.59, 9.76], [4.79, 6.43, 5.32], [8.04, 7.71, 4.14], [7.61, 6.52, 7.59], [5.62, 10.78, 3.07], [4.93, 9.14, 0.07], [2.55, 5.5, 8.55], [0.77, 4.29, 2.16], [4.18, 2.45, 8.89], [8.16, 2.92, 8.09], [9.35, 10.48, 7.39], [10.98, 9.96, 4.56], [9.07, 4.39, 2.92], [5.57, 10.61, 6.69], [0.61, 1.39, 0.11]], "Zr": [[0.6, 2.19, 8.1], [3.72, 2.05, 0.87], [2.7, 8.46, 3.27], [10.86, 9.01, 1.54], [8.79, 8.05, 10.22], [8.0, 1.31, 4.76], [2.77, 8.87, 6.74], [10.56, 4.74, 9.49]]}}, "density": {"method": "The volume that VASP's r²SCAN+rVV10 gave after the learned potential's quench.", "known_error": "It was 4% from the measured density (root mean square) in 45 oxide glasses and dense films.", "g_per_cm3": 6.64}, "thermal_conductivity": {"method": "Calculated by the harmonic theory of Allen and Feldman, in r²SCAN+rVV10 without spin, by our plane-wave PAW DFT code. That relaxed the cell's atoms again at its volume, to 0.003 eV/Å, and found its force constants by perturbation theory, at 500 eV and Γ. They were interpolated to 4×4×4 wavevectors, with the long-ranged forces of the Born charges. A mode's diffusivity sums its couplings to the others by the heat flux, and we gave that sum's delta function a Gaussian's standard deviation of 1.1 meV, which is four spacings of the lower half of the modes. The modes have Bose–Einstein statistics, and the structure is frozen at every temperature. Anharmonicity, the long free paths of sound waves, any electrons' heat and a film's interfaces are left out.", "known_error": "It usually reads low, and it failed its check on films. For about 55 bulk oxide glasses at room temperature, it gave a median 0.8 of the measured value, and 0.65 to 1.1 for eight in ten. About a quarter of those were measured as diffusivities, which we multiplied by our own heat capacities. For 19 oxide and nitride films the median was 0.8 too, but that range was 0.5 to 1.6, and it predicted the changes between one laboratory's films no better than assuming none. In–Zn and In–Ga–Zn oxides read 0.45 to 0.75, and no oxide of Hf or Zr could be checked. Other temperatures are nearly unchecked, and the cold values can be much lower still, as Si₃N₄'s was at 100 K.", "at_300_k_w_per_m_k": 0.698, "along_x_y_and_z_at_300_k_w_per_m_k": [0.689, 0.737, 0.668], "by_temperature_w_per_m_k": {"100 K": 0.351, "150 K": 0.481, "200 K": 0.575, "250 K": 0.646, "300 K": 0.698, "400 K": 0.767, "500 K": 0.808, "600 K": 0.833}}, "dielectric_response": {"method": "Perturbation theory in r²SCAN+rVV10 by our DFT code, on a shifted 2×2×2 mesh, with the ions' part from the harmonic modes at Γ. One soft mode can dominate that part in a cell.", "known_error": "These weren't themselves checked against measurements. In 356 oxide cells both constants were a median 2% above those of a method in VASP, whose static constant erred by about 25% against measured oxides. That one was 1.6 to 1.8 times too high for five of nine films with much La or Zr, and only 0.4 to 0.6 of the four highest measured constants, those of Nb₂O₅, SrTa₂O₆, LaLuO₃ and a bismuth borate.", "electronic_dielectric_constant": 4.15, "static_dielectric_constant": 17.0, "mean_born_charges_e": {"O": -2.4, "Si": 3.83, "Ta": 5.89, "Zr": 5.47}}, "run_times": ["r²SCAN+rVV10 relaxation, perturbation theory with a field and Allen–Feldman sums in our DFT code (103 atoms): 628 s on 16 vCPUs (AMD EPYC)."]}